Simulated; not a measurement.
{"series": "ZrO2, in a cell of 32 formula units, as a (111) film", "what_changes": "the strain", "about": "These values are gathered from the members' own records, and the series may have further members that aren't given here. A pair of members is compared in the methods that have both. The methods disagree on it if two put it in opposite orders, each by more than any stated margin, and it's otherwise too close to tell if one is within that margin. Signs are counted likewise. A percentage is null where the mean size is within the margin. Agreement between methods doesn't show that they're right.", "quantities": [{"quantity": "the monoclinic (P2₁/c) phase's energy over that of the polar phase in the film's named orientation, in meV per formula unit", "methods_and_checks": ["DFT, from structures that the learned potential PET-MAD proposed. Each semilocal functional has its own relaxations, and any other method is a single point on those of r²SCAN+rVV10. A film is a bulk cell, strained from its own composition's stress-free polar phase. This phase takes its lowest orientation on that plane in r²SCAN+rVV10, while the polar one that it's set against isn't turned. The other methods mostly keep that orientation, which needn't be their lowest. The nearest checks against measurements follow, for r²SCAN+rVV10. The tetragonal phase's energy over the monoclinic's at 0 K, against the heats of that change in hot HfO2 and ZrO2: 28% too high on 2 values (mark 30%); the change is 98% off. This missed our marks. Whether the dopants with which one lab found a high remanent polarisation (Y, La, Sr, Ba, Nd, Sm and Er) favour polar over monoclinic HfO2, at 6.25%, more than those with a low one (Al, Ga, In, Mg, Co and Ni): 42 of 42 pairs go the right way. This met our marks. The order within either group wasn't tested. Which way HfO2's phases move with more Y, Sr, Ba, Mg or Ce, against experiment: 5 of 6 go the right way. This met our marks. The wrong one is Mg's."], "members": [{"member": "-3%", "note": "Its own record lists a doubt. In r²SCAN, the monoclinic phase relaxed to a structure nearer to the tetragonal phase. In PBEsol, the monoclinic phase relaxed to a structure nearer to the tetragonal phase.", "r²SCAN+rVV10": 10.6, "LDA": 13.6, "HSE06": -9.3}, {"member": "-2%", "note": "No value, as the monoclinic phase distorted past our own limits for counting it as that phase."}, {"member": "-1%", "note": "Its own record lists a doubt. The cell that is listed as the monoclinic phase is strongly distorted, and lies 39% of the way to the tetragonal phase.", "r²SCAN": 12.3, "PBEsol": 20.4, "LDA": 39.5, "HSE06": 1.1}, {"member": "0%", "note": "Its own record lists a doubt. The cell that is listed as the monoclinic phase is strongly distorted, and lies 37% of the way to the tetragonal phase.", "r²SCAN": 27.6, "PBEsol": 36.7, "LDA": 58.0, "HSE06": 16.1}, {"member": "1%", "r²SCAN+rVV10": 20.3, "r²SCAN": 18.9, "PBEsol": 13.7, "LDA": 19.1, "HSE06": 21.2}, {"member": "2%", "r²SCAN+rVV10": -13.9, "r²SCAN": -16.3, "PBEsol": -21.0, "LDA": -15.9, "HSE06": -16.4}, {"member": "3%", "r²SCAN+rVV10": -46.4, "r²SCAN": -49.0, "PBEsol": -54.2, "LDA": -50.2, "HSE06": -51.0}]}, {"quantity": "the tetragonal (P4₂/nmc) phase's energy over that of the polar phase in the film's named orientation, in meV per formula unit", "methods_and_checks": ["DFT, from structures that the learned potential PET-MAD proposed. Each semilocal functional has its own relaxations, and any other method is a single point on those of r²SCAN+rVV10. A film is a bulk cell, strained from its own composition's stress-free polar phase. This phase takes its lowest orientation on that plane in r²SCAN+rVV10, while the polar one that it's set against isn't turned. The other methods mostly keep that orientation, which needn't be their lowest. The nearest checks against measurements follow, for r²SCAN+rVV10. The tetragonal phase's energy over the monoclinic's at 0 K, against the heats of that change in hot HfO2 and ZrO2: 28% too high on 2 values (mark 30%); the change is 98% off. This missed our marks. Whether the dopants with which one lab found a high remanent polarisation (Y, La, Sr, Ba, Nd, Sm and Er) favour polar over monoclinic HfO2, at 6.25%, more than those with a low one (Al, Ga, In, Mg, Co and Ni): 42 of 42 pairs go the right way. This met our marks. The order within either group wasn't tested. Which way HfO2's phases move with more Y, Sr, Ba, Mg or Ce, against experiment: 5 of 6 go the right way. This met our marks. The wrong one is Mg's."], "members": [{"member": "-3%", "note": "Its own record lists a doubt. The cell that is listed as tetragonal is so only on average. It has distorted with the cell's own period, and only 0% of the Hf and Zr that could have eight bonds keep them. An undistorted tetragonal phase would lie higher.", "r²SCAN+rVV10": -32.5, "r²SCAN": -43.3, "PBEsol": -40.7, "LDA": -35.5, "HSE06": -47.2}, {"member": "-2%", "r²SCAN+rVV10": 8.3, "r²SCAN": 10.9, "PBEsol": 7.7, "LDA": -9.1, "HSE06": 11.9}, {"member": "-1%", "r²SCAN+rVV10": 22.6, "r²SCAN": 26.2, "PBEsol": 21.8, "LDA": 5.4, "HSE06": 27.2}, {"member": "0%", "r²SCAN+rVV10": 27.8, "r²SCAN": 31.0, "PBEsol": 27.1, "LDA": 12.6, "HSE06": 32.5}, {"member": "1%", "r²SCAN+rVV10": 26.2, "r²SCAN": 28.8, "PBEsol": 25.9, "LDA": 13.7, "HSE06": 30.7}, {"member": "2%", "r²SCAN+rVV10": 19.9, "r²SCAN": 21.9, "PBEsol": 19.9, "LDA": 10.3, "HSE06": 24.1}, {"member": "3%", "note": "No value, as the tetragonal phase distorted past our own limits for counting it as that phase."}], "agreement": {"margin": 2.0, "all methods": {"on_each_member's_sign": {"agree": 5, "disagree": 1}, "on_each_pair's_order": {"agree": 13, "disagree": 1, "too_close_to_tell": 1}}, "r²SCAN against r²SCAN+rVV10": {"on_each_member's_sign": {"agree": 6, "disagree": 0}, "on_each_pair's_order": {"agree": 14, "disagree": 0, "too_close_to_tell": 1}, "mean_difference": 0.533, "mean_absolute_difference_as_percent_of_the_mean_size": 18.1, "mean_absolute_difference_in_changes_between_members_as_percent_of_their_mean_size": 21.1}, "PBEsol against r²SCAN+rVV10": {"on_each_member's_sign": {"agree": 6, "disagree": 0}, "on_each_pair's_order": {"agree": 13, "disagree": 0, "too_close_to_tell": 2}, "mean_difference": -1.77, "mean_absolute_difference_as_percent_of_the_mean_size": 7.7, "mean_absolute_difference_in_changes_between_members_as_percent_of_their_mean_size": 11.9}, "LDA against r²SCAN+rVV10": {"on_each_member's_sign": {"agree": 5, "disagree": 1}, "on_each_pair's_order": {"agree": 13, "disagree": 1, "too_close_to_tell": 1}, "mean_difference": -12.5, "mean_absolute_difference_as_percent_of_the_mean_size": 54.6, "mean_absolute_difference_in_changes_between_members_as_percent_of_their_mean_size": 27.2}, "HSE06 against r²SCAN+rVV10": {"on_each_member's_sign": {"agree": 6, "disagree": 0}, "on_each_pair's_order": {"agree": 14, "disagree": 0, "too_close_to_tell": 1}, "mean_difference": 1.15, "mean_absolute_difference_as_percent_of_the_mean_size": 26.4, "mean_absolute_difference_in_changes_between_members_as_percent_of_their_mean_size": 28.0}}}, {"quantity": "the best-oriented polar phase's energy over that of the polar phase in the film's named orientation, in meV per formula unit", "methods_and_checks": ["DFT, from structures that the learned potential PET-MAD proposed. Each semilocal functional has its own relaxations, and any other method is a single point on those of r²SCAN+rVV10. A film is a bulk cell, strained from its own composition's stress-free polar phase. This phase takes its lowest orientation on that plane in r²SCAN+rVV10, while the polar one that it's set against isn't turned. The other methods mostly keep that orientation, which needn't be their lowest. The nearest checks against measurements follow, for r²SCAN+rVV10. The tetragonal phase's energy over the monoclinic's at 0 K, against the heats of that change in hot HfO2 and ZrO2: 28% too high on 2 values (mark 30%); the change is 98% off. This missed our marks. Whether the dopants with which one lab found a high remanent polarisation (Y, La, Sr, Ba, Nd, Sm and Er) favour polar over monoclinic HfO2, at 6.25%, more than those with a low one (Al, Ga, In, Mg, Co and Ni): 42 of 42 pairs go the right way. This met our marks. The order within either group wasn't tested. Which way HfO2's phases move with more Y, Sr, Ba, Mg or Ce, against experiment: 5 of 6 go the right way. This met our marks. The wrong one is Mg's."], "members": [{"member": "-3%", "r²SCAN+rVV10": -0.8, "r²SCAN": -0.8, "PBEsol": -0.7, "LDA": -0.6, "HSE06": -0.7}, {"member": "-2%", "r²SCAN+rVV10": -0.4, "r²SCAN": -0.4, "PBEsol": -0.4, "LDA": -0.3, "HSE06": -0.4}, {"member": "-1%", "r²SCAN+rVV10": 0.0, "r²SCAN": 0.0, "PBEsol": -0.1, "LDA": -0.1, "HSE06": 0.0}, {"member": "0%", "r²SCAN+rVV10": 0.0, "r²SCAN": 0.0, "PBEsol": 0.0, "LDA": 0.0, "HSE06": 0.0}, {"member": "1%", "r²SCAN+rVV10": 0.0, "r²SCAN": 0.0, "PBEsol": 0.0, "LDA": 0.0, "HSE06": 0.0}, {"member": "2%", "r²SCAN+rVV10": 0.0, "r²SCAN": 0.0, "PBEsol": 0.0, "LDA": 0.0, "HSE06": 0.0}, {"member": "3%", "r²SCAN+rVV10": 0.0, "r²SCAN": 0.0, "PBEsol": 0.0, "LDA": 0.0, "HSE06": 0.0}], "agreement": {"margin": 2.0, "all methods": {"on_each_member's_sign": {"agree": 0, "disagree": 0, "too_close_to_tell": 7}, "on_each_pair's_order": {"agree": 0, "disagree": 0, "too_close_to_tell": 21}}, "r²SCAN against r²SCAN+rVV10": {"on_each_member's_sign": {"agree": 0, "disagree": 0, "too_close_to_tell": 7}, "on_each_pair's_order": {"agree": 0, "disagree": 0, "too_close_to_tell": 21}, "mean_difference": 0.0, "mean_absolute_difference_as_percent_of_the_mean_size": null, "mean_absolute_difference_in_changes_between_members_as_percent_of_their_mean_size": null}, "PBEsol against r²SCAN+rVV10": {"on_each_member's_sign": {"agree": 0, "disagree": 0, "too_close_to_tell": 7}, "on_each_pair's_order": {"agree": 0, "disagree": 0, "too_close_to_tell": 21}, "mean_difference": 0.0, "mean_absolute_difference_as_percent_of_the_mean_size": null, "mean_absolute_difference_in_changes_between_members_as_percent_of_their_mean_size": null}, "LDA against r²SCAN+rVV10": {"on_each_member's_sign": {"agree": 0, "disagree": 0, "too_close_to_tell": 7}, "on_each_pair's_order": {"agree": 0, "disagree": 0, "too_close_to_tell": 21}, "mean_difference": 0.0286, "mean_absolute_difference_as_percent_of_the_mean_size": null, "mean_absolute_difference_in_changes_between_members_as_percent_of_their_mean_size": null}, "HSE06 against r²SCAN+rVV10": {"on_each_member's_sign": {"agree": 0, "disagree": 0, "too_close_to_tell": 7}, "on_each_pair's_order": {"agree": 0, "disagree": 0, "too_close_to_tell": 21}, "mean_difference": 0.0143, "mean_absolute_difference_as_percent_of_the_mean_size": null, "mean_absolute_difference_in_changes_between_members_as_percent_of_their_mean_size": null}}}, {"quantity": "the polar phase's gap, in eV", "methods_and_checks": ["DFT, from structures that the learned potential PET-MAD proposed. Each semilocal functional has its own relaxations, and any other method is a single point on those of r²SCAN+rVV10. A film is a bulk cell, strained from its own composition's stress-free polar phase. The gap counts a defect's level. The nearest checks against measurements follow. The HSE06 gap, against a film of Hf0.5Zr0.5O2: 6% too high on 1 value (mark 10%). This met our marks."], "members": [{"member": "-3%", "r²SCAN+rVV10": 4.46, "r²SCAN": 4.45, "PBEsol": 3.91, "LDA": 3.95, "HSE06": 5.58}, {"member": "-2%", "r²SCAN+rVV10": 4.45, "r²SCAN": 4.44, "PBEsol": 3.9, "LDA": 3.94, "HSE06": 5.57}, {"member": "-1%", "r²SCAN+rVV10": 4.42, "r²SCAN": 4.42, "PBEsol": 3.88, "LDA": 3.92, "HSE06": 5.54}, {"member": "0%", "r²SCAN+rVV10": 4.4, "r²SCAN": 4.4, "PBEsol": 3.87, "LDA": 3.9, "HSE06": 5.52}, {"member": "1%", "r²SCAN+rVV10": 4.38, "r²SCAN": 4.39, "PBEsol": 3.85, "LDA": 3.88, "HSE06": 5.5}, {"member": "2%", "r²SCAN+rVV10": 4.38, "r²SCAN": 4.41, "PBEsol": 3.86, "LDA": 3.86, "HSE06": 5.5}, {"member": "3%", "r²SCAN+rVV10": 4.38, "r²SCAN": 4.41, "PBEsol": 3.87, "LDA": 3.85, "HSE06": 5.5}], "agreement": {"margin": 0.03, "all methods": {"on_each_member's_sign": {"agree": 7, "disagree": 0}, "on_each_pair's_order": {"agree": 5, "disagree": 0, "too_close_to_tell": 16}}, "r²SCAN against r²SCAN+rVV10": {"on_each_member's_sign": {"agree": 7, "disagree": 0}, "on_each_pair's_order": {"agree": 6, "disagree": 0, "too_close_to_tell": 15}, "mean_difference": 0.00714, "mean_absolute_difference_as_percent_of_the_mean_size": 0.3, "mean_absolute_difference_in_changes_between_members_as_percent_of_their_mean_size": 50.0}, "PBEsol against r²SCAN+rVV10": {"on_each_member's_sign": {"agree": 7, "disagree": 0}, "on_each_pair's_order": {"agree": 6, "disagree": 0, "too_close_to_tell": 15}, "mean_difference": -0.533, "mean_absolute_difference_as_percent_of_the_mean_size": 12.1, "mean_absolute_difference_in_changes_between_members_as_percent_of_their_mean_size": 45.2}, "LDA against r²SCAN+rVV10": {"on_each_member's_sign": {"agree": 7, "disagree": 0}, "on_each_pair's_order": {"agree": 11, "disagree": 0, "too_close_to_tell": 10}, "mean_difference": -0.51, "mean_absolute_difference_as_percent_of_the_mean_size": 11.6, "mean_absolute_difference_in_changes_between_members_as_percent_of_their_mean_size": 33.3}, "HSE06 against r²SCAN+rVV10": {"on_each_member's_sign": {"agree": 7, "disagree": 0}, "on_each_pair's_order": {"agree": 12, "disagree": 0, "too_close_to_tell": 9}, "mean_difference": 1.12, "mean_absolute_difference_as_percent_of_the_mean_size": 25.4, "mean_absolute_difference_in_changes_between_members_as_percent_of_their_mean_size": 0.0}}}, {"quantity": "the barrier to uniform reversal by the tetragonal structure, in meV per formula unit", "methods_and_checks": ["DFT, from structures that the learned potential PET-MAD proposed. Each semilocal functional has its own relaxations, and any other method is a single point on those of r²SCAN+rVV10. A film is a bulk cell, strained from its own composition's stress-free polar phase. A barrier is its top over the starting state, so it leaves out the larger climb from any lower structure on the way. Barriers have no measured values. The nearest checks against measurements follow, for r²SCAN+rVV10. The steepest slope of a uniform reversal's energy against its polarisation, on the route where it's least, against the coercive fields along c of (111) HfO2 films with Ce, Y or Zr: 7.7 times as large on 5 values (mark 50%). This missed our marks. Films switch by nuclei and moving walls."], "members": [{"member": "-3%", "note": "Its own record lists a doubt. In r²SCAN+rVV10 the band by the tetragonal structure passes through a structure 24 meV per formula unit below both polar states. The barrier that is given counts from the start, and the climb out of that structure is larger.", "r²SCAN+rVV10": 23.6, "r²SCAN": 18.8, "PBEsol": 21.7, "LDA": 22.8, "HSE06": 15.5}, {"member": "-2%", "r²SCAN+rVV10": 34.4, "r²SCAN": 31.0, "PBEsol": 33.0, "LDA": 32.2, "HSE06": 29.2}, {"member": "-1%", "r²SCAN+rVV10": 41.5, "r²SCAN": 39.2, "PBEsol": 40.4, "LDA": 38.4, "HSE06": 38.7}, {"member": "0%", "r²SCAN+rVV10": 42.7, "r²SCAN": 41.2, "PBEsol": 42.0, "LDA": 39.8, "HSE06": 41.2}, {"member": "1%", "r²SCAN+rVV10": 38.5, "r²SCAN": 36.9, "PBEsol": 38.2, "LDA": 36.3, "HSE06": 37.4}, {"member": "2%", "r²SCAN+rVV10": 29.3, "r²SCAN": 27.6, "PBEsol": 29.3, "LDA": 28.4, "HSE06": 27.6}, {"member": "3%", "r²SCAN+rVV10": 16.2, "r²SCAN": 13.4, "PBEsol": 16.0, "LDA": 16.9, "HSE06": 12.8}], "agreement": {"margin": 2.0, "all methods": {"on_each_member's_sign": {"agree": 7, "disagree": 0}, "on_each_pair's_order": {"agree": 18, "disagree": 0, "too_close_to_tell": 3}}, "r²SCAN against r²SCAN+rVV10": {"on_each_member's_sign": {"agree": 7, "disagree": 0}, "on_each_pair's_order": {"agree": 20, "disagree": 0, "too_close_to_tell": 1}, "mean_difference": -2.59, "mean_absolute_difference_as_percent_of_the_mean_size": 8.0, "mean_absolute_difference_in_changes_between_members_as_percent_of_their_mean_size": 11.7}, "PBEsol against r²SCAN+rVV10": {"on_each_member's_sign": {"agree": 7, "disagree": 0}, "on_each_pair's_order": {"agree": 20, "disagree": 0, "too_close_to_tell": 1}, "mean_difference": -0.8, "mean_absolute_difference_as_percent_of_the_mean_size": 2.5, "mean_absolute_difference_in_changes_between_members_as_percent_of_their_mean_size": 7.1}, "LDA against r²SCAN+rVV10": {"on_each_member's_sign": {"agree": 7, "disagree": 0}, "on_each_pair's_order": {"agree": 20, "disagree": 0, "too_close_to_tell": 1}, "mean_difference": -1.63, "mean_absolute_difference_as_percent_of_the_mean_size": 5.7, "mean_absolute_difference_in_changes_between_members_as_percent_of_their_mean_size": 13.6}, "HSE06 against r²SCAN+rVV10": {"on_each_member's_sign": {"agree": 7, "disagree": 0}, "on_each_pair's_order": {"agree": 18, "disagree": 0, "too_close_to_tell": 3}, "mean_difference": -3.4, "mean_absolute_difference_as_percent_of_the_mean_size": 10.5, "mean_absolute_difference_in_changes_between_members_as_percent_of_their_mean_size": 24.2}}}, {"quantity": "the barrier to uniform reversal across the cation planes, in meV per formula unit", "methods_and_checks": ["DFT, from structures that the learned potential PET-MAD proposed. Each semilocal functional has its own relaxations, and any other method is a single point on those of r²SCAN+rVV10. A film is a bulk cell, strained from its own composition's stress-free polar phase. A barrier is its top over the starting state, so it leaves out the larger climb from any lower structure on the way. Barriers have no measured values. The nearest checks against measurements follow, for r²SCAN+rVV10. The steepest slope of a uniform reversal's energy against its polarisation, on the route where it's least, against the coercive fields along c of (111) HfO2 films with Ce, Y or Zr: 7.7 times as large on 5 values (mark 50%). This missed our marks. Films switch by nuclei and moving walls."], "members": [{"member": "-3%", "r²SCAN+rVV10": 98.9, "r²SCAN": 113.3, "PBEsol": 106.4, "LDA": 100.8, "HSE06": 133.9}, {"member": "-2%", "r²SCAN+rVV10": 112.6, "r²SCAN": 126.2, "PBEsol": 119.5, "LDA": 115.5, "HSE06": 147.1}, {"member": "-1%", "r²SCAN+rVV10": 123.8, "r²SCAN": 136.7, "PBEsol": 129.9, "LDA": 127.4, "HSE06": 157.8}, {"member": "0%", "r²SCAN+rVV10": 133.0, "r²SCAN": 145.4, "PBEsol": 138.3, "LDA": 137.2, "HSE06": 166.5}, {"member": "1%", "r²SCAN+rVV10": 141.1, "r²SCAN": 153.2, "PBEsol": 145.4, "LDA": 145.5, "HSE06": 174.1}, {"member": "2%", "r²SCAN+rVV10": 149.7, "r²SCAN": 162.0, "PBEsol": 153.0, "LDA": 153.9, "HSE06": 182.6}, {"member": "3%", "r²SCAN+rVV10": 162.8, "r²SCAN": 177.0, "PBEsol": 164.8, "LDA": 165.6, "HSE06": 196.5}], "agreement": {"margin": 2.0, "all methods": {"on_each_member's_sign": {"agree": 7, "disagree": 0}, "on_each_pair's_order": {"agree": 21, "disagree": 0}}, "r²SCAN against r²SCAN+rVV10": {"on_each_member's_sign": {"agree": 7, "disagree": 0}, "on_each_pair's_order": {"agree": 21, "disagree": 0}, "mean_difference": 13.1, "mean_absolute_difference_as_percent_of_the_mean_size": 10.0, "mean_absolute_difference_in_changes_between_members_as_percent_of_their_mean_size": 4.2}, "PBEsol against r²SCAN+rVV10": {"on_each_member's_sign": {"agree": 7, "disagree": 0}, "on_each_pair's_order": {"agree": 21, "disagree": 0}, "mean_difference": 5.06, "mean_absolute_difference_as_percent_of_the_mean_size": 3.8, "mean_absolute_difference_in_changes_between_members_as_percent_of_their_mean_size": 9.0}, "LDA against r²SCAN+rVV10": {"on_each_member's_sign": {"agree": 7, "disagree": 0}, "on_each_pair's_order": {"agree": 21, "disagree": 0}, "mean_difference": 3.43, "mean_absolute_difference_as_percent_of_the_mean_size": 2.6, "mean_absolute_difference_in_changes_between_members_as_percent_of_their_mean_size": 4.1}, "HSE06 against r²SCAN+rVV10": {"on_each_member's_sign": {"agree": 7, "disagree": 0}, "on_each_pair's_order": {"agree": 21, "disagree": 0}, "mean_difference": 33.8, "mean_absolute_difference_as_percent_of_the_mean_size": 25.7, "mean_absolute_difference_in_changes_between_members_as_percent_of_their_mean_size": 3.5}}}, {"quantity": "the barrier on the lowest free path found, in meV per formula unit", "methods_and_checks": ["DFT, from structures that the learned potential PET-MAD proposed. Each semilocal functional has its own relaxations, and any other method is a single point on those of r²SCAN+rVV10. A film is a bulk cell, strained from its own composition's stress-free polar phase. A barrier is its top over the starting state, so it leaves out the larger climb from any lower structure on the way. On a free path the rows of atoms needn't reverse in step, so its barrier depends on the cell's size. The main method is r²SCAN+rVV10. The other methods have only the saddle that is highest in the main one. Barriers have no measured values. The nearest checks against measurements follow, for r²SCAN+rVV10. The steepest slope of a uniform reversal's energy against its polarisation, on the route where it's least, against the coercive fields along c of (111) HfO2 films with Ce, Y or Zr: 7.7 times as large on 5 values (mark 50%). This missed our marks. Films switch by nuclei and moving walls."], "members": [{"member": "-3%", "note": "Its own record lists a doubt. In PET-MAD the free path passes through a structure 22 meV per formula unit below both polar states. The barrier that is given counts from the start, and the climb out of that structure is larger.", "r²SCAN+rVV10": 15.6, "r²SCAN": 17.7, "PBEsol": 15.9, "LDA": 16.1}, {"member": "-2%", "r²SCAN+rVV10": 24.1, "r²SCAN": 25.2, "PBEsol": 22.7, "LDA": 24.8, "HSE06": 28.8}, {"member": "-1%", "r²SCAN+rVV10": 36.1, "r²SCAN": 37.0, "PBEsol": 33.9, "LDA": 36.8, "HSE06": 40.9}, {"member": "0%", "r²SCAN+rVV10": 42.4, "r²SCAN": 41.0, "PBEsol": 41.7, "LDA": 39.4, "HSE06": 40.9}, {"member": "1%", "note": "Its own record lists a doubt. r²SCAN+rVV10 found no saddle near the free path's top, which was only relaxed across PET-MAD's path, and wasn't relaxed in other functionals. The free path's top lies at 1.76 eV a cell in PET-MAD and 0.97 in r²SCAN+rVV10, where an atom has moved 0.74 Å from the path. So the search is a poor guide here, and it wasn't tested that this saddle still joins the two states.", "HSE06": 38.8}, {"member": "2%", "r²SCAN+rVV10": 26.0, "r²SCAN": 24.4, "PBEsol": 25.5, "LDA": 24.6, "HSE06": 24.2}, {"member": "3%", "r²SCAN+rVV10": 11.1, "r²SCAN": 11.7, "PBEsol": 10.6, "LDA": 9.4, "HSE06": 11.0}]}, {"quantity": "the polarisation that reverses by the tetragonal structure, in μC/cm²", "methods_and_checks": ["DFT, from structures that the learned potential PET-MAD proposed. Each semilocal functional has its own relaxations, and any other method is a single point on those of r²SCAN+rVV10. A film is a bulk cell, strained from its own composition's stress-free polar phase. The nearest checks against measurements follow, for r²SCAN+rVV10. The polarisation by the tetragonal route, against spontaneous ones inferred from Y-doped HfO2 films: 12% off on 3 values (mark 20%). This met our marks. That polarisation, against √3 times the remanent one of (111) HfO2 films with Ce, Y or Zr: 2.1 times as large on 5 values (mark 20%); the changes are 46% off; 2 of 2 go the right way. This missed our marks. A remanent value counts only the part of a film that is polar and switches."], "members": [{"member": "-3%", "r²SCAN+rVV10": 60.2, "r²SCAN": 57.9, "PBEsol": 60.5, "LDA": 62.5}, {"member": "-2%", "r²SCAN+rVV10": 58.1, "r²SCAN": 56.1, "PBEsol": 58.6, "LDA": 60.5}, {"member": "-1%", "r²SCAN+rVV10": 56.0, "r²SCAN": 54.1, "PBEsol": 56.7, "LDA": 58.5}, {"member": "0%", "r²SCAN+rVV10": 53.7, "r²SCAN": 51.7, "PBEsol": 54.5, "LDA": 56.4}, {"member": "1%", "r²SCAN+rVV10": 51.0, "r²SCAN": 48.8, "PBEsol": 51.9, "LDA": 54.1}, {"member": "2%", "r²SCAN+rVV10": 47.6, "r²SCAN": 45.0, "PBEsol": 48.6, "LDA": 51.2}, {"member": "3%", "r²SCAN+rVV10": 42.5, "r²SCAN": 38.9, "PBEsol": 43.6, "LDA": 47.1}], "agreement": {"margin": 0.3, "all methods": {"on_each_member's_sign": {"agree": 7, "disagree": 0}, "on_each_pair's_order": {"agree": 21, "disagree": 0}}, "r²SCAN against r²SCAN+rVV10": {"on_each_member's_sign": {"agree": 7, "disagree": 0}, "on_each_pair's_order": {"agree": 21, "disagree": 0}, "mean_difference": -2.37, "mean_absolute_difference_as_percent_of_the_mean_size": 4.5, "mean_absolute_difference_in_changes_between_members_as_percent_of_their_mean_size": 8.3}, "PBEsol against r²SCAN+rVV10": {"on_each_member's_sign": {"agree": 7, "disagree": 0}, "on_each_pair's_order": {"agree": 21, "disagree": 0}, "mean_difference": 0.757, "mean_absolute_difference_as_percent_of_the_mean_size": 1.4, "mean_absolute_difference_in_changes_between_members_as_percent_of_their_mean_size": 4.6}, "LDA against r²SCAN+rVV10": {"on_each_member's_sign": {"agree": 7, "disagree": 0}, "on_each_pair's_order": {"agree": 21, "disagree": 0}, "mean_difference": 3.03, "mean_absolute_difference_as_percent_of_the_mean_size": 5.7, "mean_absolute_difference_in_changes_between_members_as_percent_of_their_mean_size": 12.5}}}, {"quantity": "the polarisation that reverses across the cation planes, in μC/cm²", "methods_and_checks": ["DFT, from structures that the learned potential PET-MAD proposed. Each semilocal functional has its own relaxations, and any other method is a single point on those of r²SCAN+rVV10. A film is a bulk cell, strained from its own composition's stress-free polar phase. The nearest checks against measurements follow, for r²SCAN+rVV10. The polarisation by the tetragonal route, against spontaneous ones inferred from Y-doped HfO2 films: 12% off on 3 values (mark 20%). This met our marks. That polarisation, against √3 times the remanent one of (111) HfO2 films with Ce, Y or Zr: 2.1 times as large on 5 values (mark 20%); the changes are 46% off; 2 of 2 go the right way. This missed our marks. A remanent value counts only the part of a film that is polar and switches."], "members": [{"member": "-3%", "r²SCAN+rVV10": 63.1, "r²SCAN": 64.7, "PBEsol": 63.4, "LDA": 63.2}, {"member": "-2%", "r²SCAN+rVV10": 64.1, "r²SCAN": 65.4, "PBEsol": 64.1, "LDA": 64.1}, {"member": "-1%", "r²SCAN+rVV10": 65.2, "r²SCAN": 66.4, "PBEsol": 65.0, "LDA": 65.0}, {"member": "0%", "r²SCAN+rVV10": 66.4, "r²SCAN": 67.8, "PBEsol": 66.2, "LDA": 66.1}, {"member": "1%", "r²SCAN+rVV10": 68.1, "r²SCAN": 69.7, "PBEsol": 67.8, "LDA": 67.5}, {"member": "2%", "r²SCAN+rVV10": 70.5, "r²SCAN": 72.5, "PBEsol": 70.2, "LDA": 69.4}, {"member": "3%", "r²SCAN+rVV10": 74.7, "r²SCAN": 77.7, "PBEsol": 74.3, "LDA": 72.7}], "agreement": {"margin": 0.3, "all methods": {"on_each_member's_sign": {"agree": 7, "disagree": 0}, "on_each_pair's_order": {"agree": 21, "disagree": 0}}, "r²SCAN against r²SCAN+rVV10": {"on_each_member's_sign": {"agree": 7, "disagree": 0}, "on_each_pair's_order": {"agree": 21, "disagree": 0}, "mean_difference": 1.73, "mean_absolute_difference_as_percent_of_the_mean_size": 2.6, "mean_absolute_difference_in_changes_between_members_as_percent_of_their_mean_size": 13.9}, "PBEsol against r²SCAN+rVV10": {"on_each_member's_sign": {"agree": 7, "disagree": 0}, "on_each_pair's_order": {"agree": 21, "disagree": 0}, "mean_difference": -0.157, "mean_absolute_difference_as_percent_of_the_mean_size": 0.4, "mean_absolute_difference_in_changes_between_members_as_percent_of_their_mean_size": 5.5}, "LDA against r²SCAN+rVV10": {"on_each_member's_sign": {"agree": 7, "disagree": 0}, "on_each_pair's_order": {"agree": 21, "disagree": 0}, "mean_difference": -0.586, "mean_absolute_difference_as_percent_of_the_mean_size": 0.9, "mean_absolute_difference_in_changes_between_members_as_percent_of_their_mean_size": 17.6}}}]}